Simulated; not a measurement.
{"formula": "SrLaZn4", "space_group": "Pmmm", "property": "plasma frequency and Fermi velocity", "method": {"name": "r²SCAN", "program": "The DFT code and BoltzTraP2 26.3.1", "known_error": "In our tests on 28 metals, its plasma frequencies missed the measured ones by 13% in the median and were mostly too high, most of all in the magnets Fe and FeSn, at 1.7 and 2.6 times the measured."}, "notes": ["BoltzTraP2 interpolated the bands from 616 irreducible k-points. The sums over the Fermi surface are at 300 K, without spin–orbit coupling. The plasma frequency is Drude's, unscreened. All electrons are taken to have one mean free path λ, which isn't calculated. Correlations that make electrons heavier are left out."], "values": {"plasma_frequency_eV": 4.17, "rms_fermi_velocity_1e5_m_per_s": 4.25, "resistivity_times_mean_free_path_1e-16_ohm_m2": 13.3, "lowest_plasma_frequency_eV": 3.82, "highest_plasma_frequency_eV": 4.73, "resistivity_times_mean_free_path_along_best_axis_1e-16_ohm_m2": 10.2, "resistivity_times_mean_free_path_along_worst_axis_1e-16_ohm_m2": 15.7}, "structure": {"cell": {"a": 4.071, "b": 4.515, "c": 7.827}, "sites": [["Sr", "1a", 0, 0, 0], ["La", "1g", 0, 0.5, 0.5], ["Zn", "2s", 0.5, 0, 0.3357], ["Zn", "2t", 0.5, 0.5, 0.1701]], "relaxed_in": "r²SCAN", "starting_structure": "a calculated one from the Alexandria database"}, "ground_state": {"method": "r²SCAN", "program": "dft", "energy_above_hull_meV_per_atom": 23, "magnetic_order": "none"}, "notes_on_the_results": {"notes": ["The plasma frequency is 4.73 eV along a, 3.90 along c and 3.82 along b, with a root mean square of 4.17. On their own k-mesh, these sums have 0.88 states per eV and atom at the Fermi level.", "The resistivity times λ is 10.2 × 10⁻¹⁶ Ω m² along a, 15.5 along b and 15.7 along c, with a harmonic mean of 13.3.", "The remaining notes are on the crystal's structure and ground state.", "Another structure of this formula, one built by analogy with a form of SrErZn₄, in space group P6/mmm, lies 22 meV per atom below the crystal."]}, "run_times": {"this_property": ["r²SCAN single point with band energies (6 atoms, 320 k-points, bands at 99 k-points): 12 s on 4 vCPUs (AMD EPYC).", "r²SCAN single point with band energies, 4 runs (6 atoms, 320 k-points): from 7 s (bands at 252 k-points) to 10 s (bands at 320 k-points) on 16 vCPUs (AMD EPYC), summing to 35 s.", "BoltzTraP2, band interpolation and Boltzmann transport, 3 runs (6 atoms, 7 bands): from 7 s (99 irreducible k-points) to 9 s (616 irreducible k-points) on 4 vCPUs (Intel Xeon), summing to 23 s.", "Together these used 12 vCPU-minutes."]}}